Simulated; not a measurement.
{"formula": "NiCoCr4S8", "space_group": "F-43m", "property": "a calculation that gave no result", "of": {"calculation": "the phonons' Boltzmann equation", "settings": {"functional": "r2SCAN", "temperature": 300, "grain": 100}}, "method": {"name": "the phonons' Boltzmann equation, for the crystal as relaxed in r²SCAN", "program": "dft"}, "notes": ["The remaining notes are on the crystal's structure and ground state.", "r²SCAN's large moments can open a gap in a chalcogenide or pnictide of Fe, Co or Ni that is really a metal, as FeSe is, though a real gap may also be over twice as wide.", "r²SCAN can choose the wrong magnetic order, or give one to a crystal that really has none."], "caution": "Some of these results are doubtful; see the notes after them.", "structure": {"cell": {"a": 9.884}, "sites": [["Ni", "4a", 0, 0, 0], ["Co", "4c", 0.25, 0.25, 0.25], ["Cr", "16e", 0.6251, 0.6251, 0.6251], ["S", "16e", 0.3828, 0.3828, 0.3828], ["S", "16e", 0.8676, 0.8676, 0.8676]], "relaxed_in": "r²SCAN", "starting_structure": "a calculated one from the Materials Project"}, "ground_state": {"method": "r²SCAN", "program": "dft", "energy_above_hull_meV_per_atom": 2, "magnetic_order": "ferrimagnetic"}, "notes_on_the_results": {"notes": ["The conductivity isn't settled, since the fitted force constants miss the cubic forces by 38.3%, where the limit is 25%. That is a failure of the fit, which in a magnet or a metal can come of the electrons changing their state as the atoms move.", "The remaining notes are on the crystal's structure and ground state.", "A distortion to a lower symmetry strains the crystal by up to 1.6% and shifts atoms by up to 0.08 Å, which is averaged out in the structure that is given."]}, "run_times": {"this_calculation": ["Drawing of randomly displaced supercells: 1 s on 4 vCPUs (AMD EPYC).", "r²SCAN single point, 32 runs (spin-polarised): from 3.5 min (84 atoms, 16 k-points) to 20 min (84 atoms, 48 k-points) on 16 vCPUs (AMD EPYC), summing to 5.1 h.", "phono3py, harmonic phonons, after a fit of force constants to given forces (14 atoms, 729 q-points): 42 s on 16 vCPUs (AMD EPYC).", "Together these used 82 vCPU-hours."]}}